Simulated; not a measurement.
{"formula": "Ir2S3", "space_group": "Pbcn", "property": "point defect", "of": {"defect": "interstitial Ir"}, "method": {"name": "HSE06 supercell at one k-point, with the atoms held where r²SCAN left them after a search in PBEsol, and corrected for its size", "program": "VASP 6.6.1, with our DFT code for the band gap and the permittivities, our DFT code for the step to the valence-band top, and pydefect 0.10.1 for the correction", "known_error": "This sort of defect wasn't checked systematically, but donors' levels deeper than 0.1 eV were 0.3 eV from measured ones on average, and anion vacancies' 0.5 eV. Any check of this hybrid's levels against measurement, here or in the notes, used r²SCAN's step from the supercell's highest filled level to the valence-band top. None was repeated with the hybrid's own step, which is used here. That step is calculated in our DFT code, and is taken to be the same in VASP."}, "notes": ["Charges from +3 to −1 were calculated, in a supercell of 80 atoms whose images lie 12.1 Å apart. There, at one mean-value k-point, away from Γ, VASP relaxed 18 defect structures with PBEsol, and then, with r²SCAN, the best at each charge that the defect held. A relaxation stops, often at its first step in the second functional, once it is predicted to gain under 4 meV more in the first or 8 meV in the second, and that gain is counted. One that runs out of steps may have up to 50 meV left. The size correction (after Kumagai and Oba) uses a static permittivity of 16.7 to 18.4 by axis.", "Each charge's spin was chosen in PBEsol, at a k-point that splits degenerate levels, so a higher one may be the true one. Only its likeliest places were calculated, so a lower one may have been missed. Only the nearest neighbours are listed, so longer bonds may be left out."], "caution": "Some of these results are doubtful; see the notes after them.", "structure": {"cell": {"a": 8.502, "b": 6.027, "c": 6.167}, "sites": [["Ir", "8d", 0.1078, 0.2493, 0.0297], ["S", "4c", 0, 0.5452, 0.25], ["S", "8d", 0.1502, 0.1093, 0.391]], "relaxed_in": "r²SCAN", "starting_structure": "a calculated one from the Materials Project"}, "values": {"host_band_gap_eV": 1.78, "stable_charges": [2, 1, 0, -1], "transition_levels": [{"charges": "+2/+1", "above_valence_band_eV": 0.29, "below_conduction_band_eV": 1.49}, {"charges": "+1/0", "above_valence_band_eV": 0.62, "below_conduction_band_eV": 1.16}, {"charges": "0/-1", "above_valence_band_eV": 1.18, "below_conduction_band_eV": 0.6}]}, "ground_state": {"method": "r²SCAN", "program": "our DFT code", "energy_above_hull_meV_per_atom": 0, "magnetic_order": "none"}, "notes_on_the_results": {"notes": ["VASP then ran HSE06 on five of the defect's structures and on the perfect cell, with the atoms held. Those are the states that were stable in r²SCAN or might become so, and the hybrid hasn't tested any other charge. The valence-band top is the perfect cell's highest level, moved by HSE06's own step from its k-point to the true top, and the gap of 1.8 eV is HSE06's by our DFT code. These values leave out spin–orbit coupling, which narrows the ground state's gap by 0.04 eV. The step from the perfect cell's highest filled level to the valence-band top is 0.34 eV, by two HSE06 runs in our DFT code on r²SCAN's structures: the perfect supercell at its one k-point, and the crystal's own cell on a k-mesh. Having only one k-point shifts that level, usually downwards through the exact exchange, and counting the step from it cancels that error.", "As the Fermi level rises through the gap, the defect's charge goes from +2 to +1, then 0, then −1. (+2/+1) lies 0.29 eV above the valence-band top and 1.49 eV below the conduction-band bottom. (+1/0) lies 0.62 eV above the valence-band top and 1.16 eV below the conduction-band bottom. (0/−1) lies 1.18 eV above the valence-band top and 0.60 eV below the conduction-band bottom.", "Counting from the valence-band top, the study from r²SCAN's energies, in the same gap, has (+3/+2) at 0.22 eV; (+2/+1) at 0.47 eV; (+1/0) at 0.68 eV; (0/−1) at 1.22 eV.", "At a charge of +2, with one unpaired electron and 40% of the atoms' spin on one Ir, it has 4 S at 2.25 to 2.35 Å and 2 Ir at 2.54 to 2.68 Å, and one Ir atom has moved 1.0 Å away from it. At a charge of +1, it has 3 S at 2.15 to 2.45 Å and 3 Ir at 2.56 to 2.61 Å. At a charge of 0, with one unpaired electron and 50% of the atoms' spin on two Ir, it has 3 S at 2.17 to 2.33 Å and 3 Ir at 2.54 to 2.63 Å, and one S atom has moved 0.8 Å away from it. At a charge of −1, it has 3 S at 2.17 to 2.31 Å and 2 Ir at 2.58 to 2.62 Å, and one S atom has moved 0.8 Å away from it.", "Where Ir has a partly filled d or f shell, its levels are less sure, since its structures and spins are r²SCAN's, and a hybrid too can misplace such a shell. That near the valence-band top, and at so high a charge, (+2/+1) may not lie in the gap at all, given the error of the correction for the cell's size.", "Another form of this crystal is 1 meV per atom lower, so this one may be unstable to a distortion that this supercell can't hold.", "The remaining notes are on the crystal's structure and ground state.", "At its size, the gap in r²SCAN is typically 20 to 40% too narrow, by our tests, and can be under half the real one."]}, "run_times": {"this_property": ["Our DFT code, r²SCAN single point (20 atoms, 36 k-points): 16 s on 4 vCPUs (AMD EPYC).", "Our DFT code, HSE06 single point with band energies (20 atoms, 64 k-points, bands at 3 k-points): 4.0 min on 16 vCPUs (AMD EPYC).", "Our DFT code, r²SCAN single point with band energies (20 atoms, 64 k-points, bands at 4 k-points): 18 s on 4 vCPUs (AMD EPYC).", "Our DFT code, r²SCAN DFPT Γ-point phonons, permittivity and Born charges with their ground state (20 atoms, 72 k-points, further k-points of its own for the field's response): 2.4 min on 16 vCPUs (AMD EPYC).", "pydefect, finite-size charge corrections, 24 runs: 2 to 3 s each on 4 vCPUs, summing to 55 s.", "Our DFT code, HSE06 single point of the perfect supercell for the step to the valence-band top (80 atoms, 1 k-point): 42 s on 16 vCPUs (Intel Xeon).", "Our DFT code, HSE06 single point with band edges for the step to the valence-band top (20 atoms, 48 k-points): 38 s on 16 vCPUs (Intel Xeon).", "Its runs, timed or not, include those on the perfect crystal, and the semilocal search for the defect's structures."]}}